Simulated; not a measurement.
{"formula": "ZnGa2S4", "space_group": "P-42m", "property": "relaxed structure and formation energy", "method": {"name": "r²SCAN", "program": "dft", "known_error": "On compounds other than oxides and halides in our tests, it missed measured formation enthalpies by 0.06 eV per atom and volumes by 1.6% on average. Its competing phases and elements may have used any of our builds. Put on one zero, their energies agreed within 0.13 meV per atom in nine of ten, but about one magnetic run in fifty ended in another state."}, "notes": ["A learned potential took the relaxation's first steps, and DFT finished it. No distortion of lower symmetry was looked for, except any that an order of spins or orbitals brings, so the crystal may be unstable against one.", "The hull is built from a list of measured and predicted phases of these elements, in the same method. Most of those were relaxed by a learned potential and then loosely by DFT, which in a few left the potential's cell as it was.", "The formation energy is relative to hcp Zn, α-Ga and orthorhombic S₈.", "A real form can lie above another if it is made at high pressure or temperature. DFT can also misrank two forms, as r²SCAN puts rutile above anatase, and hcp Co above bcc.", "The gap in r²SCAN is typically 20 to 30% too narrow, by our tests."], "structure": {"cell": {"a": 5.191, "c": 5.387}, "sites": [["Zn", "1a", 0, 0, 0], ["Ga", "2f", 0.5, 0, 0.5], ["S", "4n", 0.2621, 0.2621, 0.2453]], "relaxed_in": "r²SCAN", "before_relaxation": {"source": "a calculated one from the Materials Project", "space_group": "P-42m", "cell": {"a": 5.195, "c": 5.369}, "sites": [["Zn", "1a", 0, 0, 0], ["Ga", "2f", 0.5, 0, 0.5], ["S", "4n", 0.2623, 0.2623, 0.2448]]}}, "values": {"formation_energy_eV_per_atom": -0.882, "energy_above_hull_meV_per_atom": 9, "cohesive_energy_eV_per_atom": 3.59, "band_gap_eV": 2.54, "gap_is_direct": true, "least_direct_gap_eV": 2.54, "density_g_per_cm3": 3.81, "volume_Å3_per_atom": 20.73, "magnetic_order": "none", "dimensions_of_bonding": 3, "is_polar": false, "nearest_neighbours_Å": {"Ga–S": 2.29, "Zn–S": 2.33}, "neighbours": {"Zn": "4 S at 2.33 Å [ZnS₄ tetrahedron]", "Ga": "4 S at 2.29 Å [GaS₄ tetrahedron, angles 107 to 115°]", "S": "2 Ga at 2.29 Å and 1 Zn at 2.33 Å"}, "shortest_distances_of_other_pairs_Å": {"Ga–Ga": 3.67, "Zn–Ga": 3.74}, "lowest_mixture_of_other_formulas": [{"formula": "Ga2S3", "space_group": "Cc", "share_of_atoms": 0.714, "formation_energy_eV_per_atom": -0.813, "structure_is_from": "the Materials Project"}, {"formula": "ZnS", "space_group": "F-43m", "share_of_atoms": 0.286, "formation_energy_eV_per_atom": -0.982, "structure_is_from": "the Materials Project"}], "energy_above_that_mixture_meV_per_atom": -21}, "measured": ["Measured on ZnGa2S4 (defect chalcopyrite or defect stannite): density 3.7 g/cm³ (298 K).", "Measured on ZnGa2S4 (defect chalcopyrite, I-4): density 3.8 g/cm³ (structure assignment uncertain).", "Measured on ZnGa2S4 (defect chalcopyrite (uncertain)): density 3.8 g/cm³."], "notes_on_the_results": {"notes": ["Through its 4 S, Zn shares corners with 8 Ga. Through its 4 S, Ga shares corners with 4 Zn and 4 Ga (Ga–S–Ga 106°).", "The crystal lies 9 meV per atom above another structure of this formula, one from the Materials Project in space group I-4. That structure has a formation energy of −0.891 eV per atom and 20.9 Å³ per atom, and is listed with 7 atoms in its primitive cell. On its own mesh of k-points, that structure's gap is 2.9 eV in r²SCAN. The Materials Project or the COD lists a sample in that space group.", "The relaxed crystal is itself among the listed phases, one from the Materials Project, and the Materials Project or the COD lists a sample in its space group.", "No moments survive from a start with parallel spins.", "The band gap is direct, at Γ."]}, "run_times": {"relaxation_and_ground_state": ["r²SCAN single point, 2 runs (7 atoms): 9 s (54 k-points, spin-polarised) and 10 s (250 k-points) on 4 vCPUs.", "r²SCAN relaxation (7 atoms, 54 k-points, 4 steps): 9 s on 4 vCPUs (AMD EPYC).", "r²SCAN single point with band energies, 2 runs (7 atoms, 54 k-points): 8 s (bands at 22 k-points) and 12 s (bands at 61 k-points) on 4 vCPUs.", "Together these used 3.2 vCPU-minutes."]}}